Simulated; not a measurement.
{"material": "amorphous SiO₂/largely crystalline HfO₂ with an oxide layer of 50% Mg and 50% Tm, at 3.6×10¹⁴ cations/cm²", "family": "thinner and thicker dipole layers between amorphous silica and largely crystalline hafnia", "design": {"dopant": "Mg", "codopant": "Tm", "share": 50, "cations": 4}, "added_cations_1e14_per_cm2": {"Mg": 1.81, "Tm": 1.81}, "method": "Learned potentials made this structure. NEP89 quenched the two films, and PET-MAD relaxed them, and then, with every mass set to 25 u, melted the middle of the stack at 5000 K, held it at 3200 K for 4.5 ps, cooled it to 1400 K in 9 ps and then to 100 K, and relaxed it. r²SCAN in our DFT code at 500 eV (PAW, Γ point, dipole correction) then relaxed it for up to 12 steps, towards 0.12 eV/Å. Atoms tagged 0 stayed where the potentials put them, and those tagged 2 moved as one body. The undoped stacks' and crystalline oxides' values were calculated beforehand in our DFT code, with the same PAW files. A threshold shift is the vacuum step of a blank, which is the same stack with a layer of HfO₂, less this stack's. The learned potential is poor for open 4f shells, so it melted Lu in place of Tm, and only the DFT relaxation tells the two apart. There Tm is trivalent, with its 4f electrons held in the core, so their levels are left out of the gap. The blank's layer has as many cations as this one. What HSE06 adds to the blank is taken from a blank with eight. No cell was tested for whether bonds still join the silica to the hafnia.", "check_against_measurements": "At this dose the method failed its check. With La, Al and Y, mean shifts from the blank were 0.165 V off, where predicting no shift gives 0.166, though the three came out in the measured order. From the stack with no layer, which wasn't the check's zero, they were 0.05 V off. The measured values were interpolated or scaled from other doses, and the other elements and quantities are unchecked at this one. Measured with Mg alone, in other stacks: −0.2 V (Ritzenthaler et al., ICICDT 2015) and −0.5 V (Sato et al., VLSI Symposium 2008), both at unknown doses. No measured shift was compared for Tm.", "limits": "There is no silicon channel, gate metal or fixed charge, and the layer was put at the interface by hand. The potentials have no explicit long-range electrostatics. PET-MAD's energies favour large dipoles more than r²SCAN's do, so it probably exaggerates differences between layers. The slab's free faces can set its gap. The melt's height is fixed by an assumed volume for each oxide, which the added thickness mostly repeats.", "note": "This is one small glass. Its step scatters from glass to glass by 0.6 to 1.2 V, depending on the layer, so only the mean of many is a prediction. A state's shares are as our DFT code divides it among the atoms, and another division would give other shares.", "caution": "Some of these results are doubtful; see the notes after them.", "zero_of_the_shifts": "The blank only adds HfO₂ to HfO₂, which should shift nothing, yet its vacuum step lies 0.21 ± 0.05 V from that of the stack with no layer, for an unknown cause. So the zero of these shifts is unsure by about that much, and those from the blank were mostly more negative than the measured ones.", "threshold_shift_of_all_cells_V": {"mean": -0.26, "standard_error": 0.084, "cells": 127, "mean_from_the_stack_with_no_layer": -0.047}, "r2SCAN": {"vacuum_step_hafnia_less_silica_eV": -1.909, "slab_gap_eV": 4.107, "highest_filled_state_shares": {"O": 0.94, "Si": 0.04, "Hf": 0.0, "Mg": 0.0, "Tm": 0.01}, "lowest_empty_state_shares": {"O": 0.4, "Si": 0.0, "Hf": 0.6, "Mg": 0.0, "Tm": 0.0}, "threshold_shift_V": 0.686, "largest_force_left_eV_per_angstrom": 0.543, "dopants": {"Mg": {"effective_coordination_number": 3.39, "oxygen_bond_angstrom": 1.971, "share_of_its_oxygens_on_Si": 0.57, "share_of_its_oxygens_on_Hf": 0.43}, "Tm": {"effective_coordination_number": 4.94, "oxygen_bond_angstrom": 2.157, "share_of_its_oxygens_on_Si": 0.8, "share_of_its_oxygens_on_Hf": 0.4}}, "Si_O_Si_bridges": 41, "oxygens_on_one_Si": 14, "O_O_bonds": 0}, "structure_from_the_learned_potentials": {"cell_angstrom": [10.5, 10.5, 28.0], "elements": "O O Si O Si O Si O O O O Si O Si O O Si O O O O O O Si O O O O Si O O O Si Si Si O O Si O O Si O Si O O Si Si O O Si O Si Si O Si Si O O O O O O O O O O O Si O O Si Si Hf O O Hf O Hf Hf O O O O O O Hf O Hf O O O O O Hf Hf O Hf Hf O O Hf Hf O O Hf Hf Hf O O Hf O Hf O O O O O O Hf Hf O O O Hf O Hf O O O O O O O O O O O O Hf O O O Hf Hf O Mg O Tm O O O Mg Tm", "tags": "111000110001001010101111110011110111101001001100010100001011100110110101222222112212222211212222122111211211212111222212121211211121111121121121111111111", "positions_angstrom": [[9.276, 5.828, 11.687], [3.161, 6.046, 10.169], [2.073, 6.821, 11.112], [10.055, 2.446, 9.226], [4.059, 4.326, 6.276], [10.076, 6.903, 8.068], [2.818, 6.737, 15.12], [8.371, 1.832, 12.712], [9.13, 8.247, 6.189], [6.52, 6.773, 8.031], [8.006, 0.011, 6.121], [4.996, 9.479, 10.874], [5.602, 4.932, 6.21], [1.937, 6.441, 5.968], [1.055, 7.444, 10.009], [5.473, 0.71, 6.858], [10.465, 4.905, 12.28], [7.048, 4.171, 8.263], [7.144, 7.046, 12.76], [9.766, 10.467, 7.974], [9.104, 0.535, 10.507], [5.474, 8.206, 10.026], [3.646, 10.04, 10.161], [3.178, 1.051, 9.787], [4.812, 4.21, 9.82], [10.131, 4.5, 13.818], [3.003, 5.303, 5.43], [2.064, 6.485, 7.593], [9.375, 0.653, 12.108], [7.482, 3.228, 14.91], [1.996, 3.818, 9.588], [7.2, 0.509, 14.596], [3.913, 1.186, 6.702], [7.831, 6.477, 11.397], [6.412, 4.139, 9.783], [6.762, 2.738, 10.52], [2.634, 8.025, 11.936], [9.46, 9.825, 6.484], [6.93, 5.324, 10.72], [7.665, 1.368, 8.316], [1.809, 9.397, 6.225], [7.941, 7.637, 10.202], [6.841, 5.403, 7.207], [6.835, 9.361, 8.234], [9.063, 9.722, 12.704], [0.847, 2.817, 10.136], [6.793, 7.977, 9.09], [0.389, 10.054, 5.7], [3.007, 0.001, 5.993], [5.75, 1.754, 11.277], [3.948, 2.685, 5.984], [3.348, 4.681, 9.336], [1.074, 7.456, 8.428], [0.328, 6.162, 5.663], [9.141, 1.09, 8.99], [9.542, 6.713, 6.541], [6.151, 0.208, 10.924], [3.537, 4.511, 7.757], [4.224, 1.92, 10.733], [5.794, 2.092, 12.942], [1.337, 5.761, 12.113], [3.166, 1.264, 8.148], [1.465, 8.93, 7.788], [0.192, 3.543, 11.421], [5.062, 9.195, 12.47], [2.218, 7.992, 5.463], [0.364, 1.129, 12.532], [7.262, 1.96, 13.888], [8.254, 5.712, 6.428], [1.697, 1.425, 10.297], [6.946, 0.243, 7.364], [1.422, 1.166, 13.739], [9.74, 8.613, 22.133], [2.736, 2.115, 20.564], [7.985, 4.519, 22.559], [7.988, 0.705, 21.044], [9.734, 2.118, 20.561], [4.487, 0.705, 21.047], [4.416, 4.78, 16.819], [4.448, 1.243, 18.849], [2.736, 7.363, 20.547], [0.988, 9.757, 22.565], [8.297, 8.152, 17.635], [7.991, 9.762, 22.565], [9.738, 4.836, 20.745], [6.238, 8.614, 22.137], [6.236, 10.09, 20.755], [0.989, 5.951, 21.027], [0.945, 0.864, 18.957], [7.93, 0.76, 18.961], [4.484, 9.761, 22.57], [0.572, 2.831, 17.206], [9.743, 7.364, 20.545], [2.738, 3.369, 22.145], [6.237, 3.372, 22.141], [7.985, 2.076, 22.516], [2.417, 2.169, 18.357], [9.736, 3.37, 22.143], [9.739, 10.09, 20.749], [4.13, 6.936, 14.223], [7.582, 9.807, 16.504], [7.691, 4.384, 16.541], [4.489, 2.074, 22.521], [3.002, 9.118, 18.128], [6.431, 7.143, 18.313], [0.988, 0.704, 21.043], [9.715, 1.534, 18.149], [2.705, 0.942, 16.863], [0.987, 7.315, 22.503], [9.759, 6.814, 18.091], [0.988, 4.513, 22.561], [0.62, 4.065, 15.471], [1.629, 2.635, 14.433], [5.894, 8.936, 17.682], [6.238, 4.837, 20.739], [7.99, 7.321, 22.498], [6.233, 2.116, 20.56], [2.739, 4.834, 20.747], [2.596, 7.222, 18.459], [7.988, 5.954, 21.025], [0.999, 6.044, 18.928], [4.489, 4.518, 22.561], [7.98, 5.921, 18.846], [2.737, 8.612, 22.135], [9.536, 5.334, 16.596], [1.689, 9.556, 16.337], [0.983, 2.07, 22.518], [4.555, 6.335, 18.838], [0.769, 8.06, 17.429], [0.994, 0.015, 14.781], [6.24, 7.366, 20.546], [8.281, 2.973, 17.787], [6.179, 0.851, 16.902], [5.981, 3.84, 17.696], [2.956, 0.847, 13.271], [3.706, 9.568, 15.597], [4.491, 7.32, 22.498], [9.403, 0.182, 16.769], [6.432, 2.055, 18.483], [2.737, 10.088, 20.752], [2.013, 5.335, 15.145], [3.042, 3.956, 17.905], [4.488, 5.952, 21.026], [4.437, 10.293, 17.273], [1.825, 7.996, 14.935], [6.066, 6.877, 14.536], [4.468, 3.789, 15.215], [7.161, 9.242, 13.175], [3.398, 6.659, 16.667], [7.044, 8.493, 15.114], [6.328, 6.018, 16.44], [3.842, 2.482, 13.988], [3.225, 9.138, 13.508]]}, "structure_after_r2SCAN": {"cell_angstrom": [10.5, 10.5, 28.0], "elements": "O O Si O Si O Si O O O O Si O Si O O Si O O O O O O Si O O O O Si O O O Si Si Si O O Si O O Si O Si O O Si Si O O Si O Si Si O Si Si O O O O O O O O O O O Si O O Si Si Hf O O Hf O Hf Hf O O O O O O Hf O Hf O O O O O Hf Hf O Hf Hf O O Hf Hf O O Hf Hf Hf O O Hf O Hf O O O O O O Hf Hf O O O Hf O Hf O O O O O O O O O O O O Hf O O O Hf Hf O Mg O Tm O O O Mg Tm", "tags": "111000110001001010101111110011110111101001001100010100001011100110110101222222112212222211212222122111211211212111222212121211211121111121121121111111111", "positions_angstrom": [[9.272, 5.73, 11.648], [3.188, 5.931, 10.144], [2.098, 6.71, 11.056], [10.055, 2.446, 9.226], [4.059, 4.326, 6.276], [10.076, 6.903, 8.068], [2.712, 6.274, 14.968], [8.458, 1.612, 12.726], [9.13, 8.247, 6.189], [6.52, 6.773, 8.031], [8.006, 0.011, 6.121], [4.903, 9.365, 10.856], [5.602, 4.932, 6.21], [1.937, 6.441, 5.968], [1.061, 7.372, 10.004], [5.473, 0.71, 6.858], [10.468, 4.848, 12.29], [7.048, 4.171, 8.263], [7.064, 6.849, 12.724], [9.766, 10.467, 7.974], [9.029, 0.433, 10.438], [5.447, 8.112, 10.022], [3.601, 9.961, 10.082], [3.163, 0.986, 9.776], [4.8, 4.037, 9.809], [10.14, 4.502, 13.835], [3.003, 5.303, 5.43], [2.064, 6.485, 7.593], [9.292, 0.366, 12.026], [7.469, 2.913, 14.884], [1.984, 3.747, 9.577], [7.193, 0.235, 14.571], [3.913, 1.186, 6.702], [7.816, 6.369, 11.363], [6.405, 4.04, 9.758], [6.79, 2.62, 10.451], [2.797, 7.901, 11.773], [9.46, 9.825, 6.484], [6.92, 5.2, 10.71], [7.665, 1.368, 8.316], [1.809, 9.397, 6.225], [7.918, 7.557, 10.2], [6.841, 5.403, 7.207], [6.835, 9.361, 8.234], [8.848, 9.442, 12.545], [0.846, 2.761, 10.162], [6.793, 7.977, 9.09], [0.389, 10.054, 5.7], [3.007, 0.001, 5.993], [5.824, 1.569, 11.158], [3.948, 2.685, 5.984], [3.354, 4.573, 9.33], [1.074, 7.456, 8.428], [0.328, 6.162, 5.663], [9.141, 1.09, 8.99], [9.542, 6.713, 6.541], [6.128, 0.034, 10.769], [3.537, 4.511, 7.757], [4.225, 1.789, 10.817], [5.914, 1.812, 12.819], [1.337, 5.714, 12.1], [3.166, 1.264, 8.148], [1.465, 8.93, 7.788], [0.245, 3.44, 11.499], [4.92, 9.237, 12.476], [2.218, 7.992, 5.463], [0.33, 0.688, 12.366], [7.308, 1.658, 13.856], [8.254, 5.712, 6.428], [1.696, 1.371, 10.3], [6.946, 0.243, 7.364], [1.192, 0.783, 13.721], [9.466, 7.814, 21.934], [2.462, 1.316, 20.365], [7.711, 3.72, 22.361], [7.715, -0.094, 20.846], [9.461, 1.319, 20.362], [4.213, -0.094, 20.849], [4.158, 4.176, 16.481], [4.173, 0.581, 18.691], [2.463, 6.564, 20.349], [0.714, 8.958, 22.366], [8.01, 7.542, 17.728], [7.717, 8.963, 22.366], [9.465, 4.037, 20.546], [5.965, 7.815, 21.938], [5.963, 9.291, 20.556], [0.716, 5.152, 20.829], [0.702, 0.111, 18.795], [7.658, -0.021, 18.705], [4.211, 8.962, 22.371], [0.295, 2.292, 17.331], [9.469, 6.565, 20.346], [2.465, 2.57, 21.947], [5.964, 2.573, 21.942], [7.712, 1.277, 22.318], [2.118, 1.551, 18.184], [9.463, 2.571, 21.944], [9.466, 9.291, 20.55], [4.01, 6.481, 14.065], [7.447, 9.22, 16.654], [7.479, 3.87, 16.63], [4.216, 1.275, 22.322], [2.644, 8.452, 17.933], [6.1, 6.483, 18.174], [0.714, -0.095, 20.844], [9.504, 0.914, 18.073], [2.359, 0.274, 16.742], [0.714, 6.516, 22.304], [9.511, 6.204, 18.07], [0.715, 3.714, 22.362], [0.409, 3.753, 15.488], [0.826, 2.07, 14.613], [5.598, 8.3, 17.689], [5.964, 4.038, 20.541], [7.717, 6.522, 22.3], [5.96, 1.317, 20.362], [2.466, 4.035, 20.548], [2.34, 6.547, 18.258], [7.715, 5.155, 20.827], [0.764, 5.317, 18.746], [4.216, 3.719, 22.362], [7.666, 5.161, 18.634], [2.464, 7.813, 21.936], [9.344, 4.77, 16.573], [1.254, 9.007, 16.27], [0.71, 1.272, 22.319], [4.261, 5.592, 18.695], [0.446, 7.386, 17.314], [0.969, -0.615, 14.503], [5.966, 6.568, 20.348], [7.99, 2.311, 17.76], [5.906, 0.176, 16.755], [5.655, 3.168, 17.471], [2.77, 0.722, 13.32], [3.57, 8.991, 15.468], [4.218, 6.521, 22.3], [9.434, -0.567, 16.692], [6.135, 1.403, 18.28], [2.464, 9.289, 20.553], [2.041, 4.77, 15.08], [2.788, 3.257, 17.504], [4.215, 5.154, 20.827], [4.155, 9.619, 17.151], [1.635, 7.468, 14.873], [5.942, 6.468, 14.435], [4.405, 3.285, 14.854], [6.988, 9.006, 13.234], [3.312, 6.161, 16.522], [6.895, 8.088, 15.159], [6.094, 5.456, 16.316], [4.057, 2.109, 13.464], [2.969, 8.952, 13.482]]}, "notes_on_the_results": {"known_limit": "Where our DFT code holds a lanthanide's 4f shell in the core, it uses pslibrary's PAW files with an added f projector. That projector was set by agreement with VASP, so a repeat in VASP isn't wholly independent. "}, "run_times": ["melt and quench of 2 cells with the learned potential PET-MAD, 64 runs (153 atoms): 1,889 to 3,567 s each on 4 vCPUs (AMD EPYC, Intel Xeon).", "r²SCAN relaxation in our DFT code, 128 runs (153 atoms): 100 to 646 s each on 16 vCPUs (AMD EPYC, Intel Xeon).", "HSE06 single point in our DFT code, 4 runs (153 atoms): 414 to 759 s each on 16 vCPUs (AMD EPYC)."]}